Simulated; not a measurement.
{"formula": "Mg2CuAgAs2", "space_group": "Pm", "property": "Bader charges", "method": {"name": "r²SCAN, with Bader's analysis of the density", "program": "our DFT code", "known_error": "In our tests on over 100 crystals, our DFT code's and VASP's mean charges of an element differed by 0.01 e in the median, and by about 0.3 e at most, in perchlorates, where our DFT code's match a calculation with all the electrons."}, "notes": ["Sites are numbered by element in the order of the structure's list, and are given only where an element's atoms differ by 0.05 e or more.", "A Bader charge is not an oxidation state: in a salt it's usually smaller, and in an alloy it also counts how the atoms share the space.", "Our own script averages the atoms' charges, and gives any maximum of the density on a bond between two like atoms of a non-metal or metalloid to those atoms.", "Electrons between the atoms, as in an electride, count as an atom's unless the density has a maximum there."], "caution": "The crystal's structure or ground state is in some doubt; see the notes after the results.", "structure": {"cell": {"a": 7.507, "b": 4.221, "c": 14.158, "beta": 98.33}, "sites": [["Mg", "1a", 0, 0, 0], ["Mg", "1a", 0.2364, 0, 0.7431], ["Mg", "1a", 0.4697, 0, 0.4964], ["Mg", "1a", 0.7334, 0, 0.2419], ["Mg", "1b", -0.0124, 0.5, 0.5014], ["Mg", "1b", 0.2305, 0.5, 0.2376], ["Mg", "1b", 0.5041, 0.5, -0.0028], ["Mg", "1b", 0.777, 0.5, 0.7595], ["Cu", "1a", 0.1653, 0, 0.5608], ["Cu", "1a", 0.688, 0, 0.0571], ["Cu", "1a", 0.9483, 0, 0.8181], ["Cu", "1b", 0.1883, 0.5, 0.0537], ["Ag", "1a", 0.4193, 0, 0.306], ["Ag", "1b", 0.4416, 0.5, 0.8066], ["Ag", "1b", 0.6716, 0.5, 0.5693], ["Ag", "1b", 0.9255, 0.5, 0.3099], ["As", "1a", 0.1136, 0, 0.3818], ["As", "1a", 0.3675, 0, 0.1121], ["As", "1a", 0.6456, 0, 0.878], ["As", "1a", 0.881, 0, 0.6356], ["As", "1b", 0.1213, 0.5, 0.8769], ["As", "1b", 0.3399, 0.5, 0.6166], ["As", "1b", 0.6127, 0.5, 0.3752], ["As", "1b", 0.869, 0.5, 0.1157]], "relaxed_in": "r²SCAN", "starting_structure": "a calculated one from the Open Quantum Materials Database"}, "values": {"mean_charges_e": {"Mg": 1.63, "Cu": -0.44, "Ag": -0.63, "As": -1.1}, "charges_of_unlike_sites_e": {"Ag1": -0.67, "Ag2": -0.61, "Ag3": -0.59, "Ag4": -0.66, "As1": -1.02, "As2": -1.15, "As3": -1.09, "As4": -1.11, "As5": -1.12, "As6": -1.09, "As7": -1.0, "As8": -1.18}, "mean_basin_volumes_Å3": {"Mg": 6.3, "Cu": 17.2, "Ag": 23.5, "As": 28.9}}, "ground_state": {"method": "r²SCAN", "program": "our DFT code", "energy_above_hull_meV_per_atom": 128, "magnetic_order": "none"}, "notes_on_the_results": {"notes": ["The remaining notes are on the crystal's structure and ground state.", "The ground state's bands, in r²SCAN, touch or overlap only slightly, and that functional can close a real gap."]}, "run_times": {"this_property": ["Our DFT code, r²SCAN single point with Bader charges (24 atoms, 216 k-points): 82 s on 16 vCPUs (Intel Xeon)."]}}